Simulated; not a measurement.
{"formula": "Ca3Co2Ga7", "space_group": "Cmmm", "property": "electric field gradients and quadrupole couplings", "method": {"name": "r²SCAN", "program": "dft", "known_error": "In our tests on 74 crystals, none a known magnet or with a U, 83 quadrupole couplings lay typically 10% from the measured ones, but small ones can be far off, and in four salts with nearly degenerate d orbitals Fe's Mössbauer splittings were mostly 1.6 to 3 times too large."}, "notes": ["The gradients are for atoms at rest. Vzz is the tensor's principal value of largest size. A coupling is the size of eQVzz/h, for the isotope's tabulated quadrupole moment Q (Stone, IAEA, INDC(NDS)-0833, 2021). A site's number counts its element's sites in the structure's order.", "The gradients are those of the magnetic state, whose order, uneven filling of the orbitals or slight distortion can give a site a gradient or an asymmetry that the structure's symmetry forbids. Where it makes a site's atoms differ, the largest is given. An NQR line leaves out the hyperfine field of that order, which would split it.", "The remaining notes are on the crystal's structure and ground state.", "r²SCAN puts the magnetic metals Cr, Fe and Co too low in energy beside many of their compounds, so one that has been made can seem unstable, most of all where that element is among its competing phases.", "r²SCAN can give a metal moments that are too large, or that the real one lacks, and can choose the wrong order."], "caution": "Some of these results are doubtful; see the notes after them.", "values": {"sites": {"Ca1": {"Vzz_1e21_V_per_m2": 0.54, "asymmetry": 0.44, "isotope": "43Ca", "quadrupole_coupling_size_MHz": 0.529, "highest_NQR_line_MHz": 0.111}, "Ca2": {"Vzz_1e21_V_per_m2": -0.83, "asymmetry": 0.29, "isotope": "43Ca", "quadrupole_coupling_size_MHz": 0.819, "highest_NQR_line_MHz": 0.174}, "Co": {"Vzz_1e21_V_per_m2": 1.93, "asymmetry": 0.41, "isotope": "59Co", "quadrupole_coupling_size_MHz": 19.6, "highest_NQR_line_MHz": 4.14}, "Ga1": {"Vzz_1e21_V_per_m2": -10.9, "asymmetry": 0.03, "Vzz_axis": "along b (towards a neighbouring Co)", "isotope": "69Ga", "quadrupole_coupling_size_MHz": 45.2, "highest_NQR_line_MHz": 22.6}, "Ga2": {"Vzz_1e21_V_per_m2": -13.9, "asymmetry": 0.03, "Vzz_axis": "along c (towards a neighbouring Co)", "isotope": "69Ga", "quadrupole_coupling_size_MHz": 57.4, "highest_NQR_line_MHz": 28.7}, "Ga3": {"Vzz_1e21_V_per_m2": -13.5, "asymmetry": 0.0, "Vzz_axis": "along a (towards a neighbouring Co)", "isotope": "69Ga", "quadrupole_coupling_size_MHz": 55.8, "highest_NQR_line_MHz": 27.9}, "Ga4": {"Vzz_1e21_V_per_m2": -5.77, "asymmetry": 0.21, "Vzz_axis": "along b (towards a neighbouring Co)", "isotope": "69Ga", "quadrupole_coupling_size_MHz": 23.9, "highest_NQR_line_MHz": 12.0}}}, "structure": {"cell": {"a": 4.505, "b": 22.519, "c": 4.523}, "sites": [["Ca", "2a", 0, 0, 0], ["Ca", "4i", 0, 0.1851, 0], ["Co", "4j", 0, 0.3931, 0.5], ["Ga", "2c", 0.5, 0, 0.5], ["Ga", "4i", 0, 0.4072, 0], ["Ga", "4j", 0, 0.0908, 0.5], ["Ga", "4j", 0, 0.2858, 0.5]], "relaxed_in": "r²SCAN", "starting_structure": "a calculated one from the Alexandria database"}, "ground_state": {"method": "r²SCAN", "program": "dft", "energy_above_hull_meV_per_atom": 142, "magnetic_order": "antiferromagnetic"}, "notes_on_the_results": {"notes": ["By Löwdin's projections, Ga1's p orbital along the axis of Vzz holds 0.80 electrons, and the two across it 0.66 each on average; Ga2's p orbital along the axis of Vzz holds 0.82 electrons, and the two across it 0.68 each on average; Ga3's p orbital along the axis of Vzz holds 0.82 electrons, and the two across it 0.68 each on average. These counts move charge from anions to cations, so they compare only between sites with like neighbours, and to about 0.03 electron. In our tests an imbalance of under 0.2 electron followed the gradient poorly.", "At Ca1, Ca2 and Co, a coarser mesh of k-points may change the gradient by up to a quarter, or by 0.04 × 10²¹ V/m² where it is small."]}, "run_times": {"this_property": ["r²SCAN single point with electric field gradients, 2 runs (24 atoms, spin-polarised): 2.0 min (240 k-points) and 2.2 min (400 k-points) on 16 vCPUs (Intel Xeon).", "r²SCAN single point (24 atoms, 240 k-points, spin-polarised): 58 s on 16 vCPUs (AMD EPYC).", "Together these used 83 vCPU-minutes."]}}